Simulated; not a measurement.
{"formula": "WAl2", "space_group": "P6_422", "property": "phonon spectrum", "method": {"name": "harmonic phonons by finite displacements in r²SCAN", "program": "Our DFT code for the forces and phonopy 4.13 for the dynamical matrices, with our own scripts for the force constants, their interpolation and the sums", "known_error": "In our tests of r²SCAN, 11 of 136 crystals with a measured structure had an imaginary mode, and in 7 crystals whose lowest mode was at 20i to 73i cm⁻¹, VASP's lay within 9 cm⁻¹ of it. Those tests had phonopy's usual interpolation, and not this one, which hasn't been tested against measurement. It's least sure for the softest sound waves, which it can make too stiff or too soft, above all in layers, chains or molecules."}, "notes": ["The force constants are from frozen waves at 4 distinct wavevectors, on a superlattice that is at least 9 Å across.", "The electrons are smeared by 0.15 eV, which weakens any anomaly that comes from the Fermi surface.", "The zone's boundary is listed only where a wave doubles the cell.", "In a metal an imaginary mode can depend on the functional: in our test on a compound without moments, one of about 70i cm⁻¹ in r²SCAN was a real 75 in PBEsol.", "The k-points can move a metal's low modes far: in our tests a denser mesh raised one by half in one metal, and made a large imaginary one real in another.", "A negative frequency is an imaginary one.", "The values leave out spin–orbit coupling.", "The remaining notes are on the crystal's structure and ground state.", "A real form can lie above another if it is made at high pressure or temperature. DFT can also misrank two forms, as r²SCAN puts rutile above anatase, and hcp Co above bcc."], "caution": "Some of these results are doubtful; see the notes after them.", "structure": {"cell": {"a": 4.834, "c": 6.757}, "sites": [["W", "3c", 0.5, 0, 0], ["Al", "6i", 0.1685, 0.337, 0]], "relaxed_in": "r²SCAN", "starting_structure": "a calculated one from the Materials Project"}, "values": {"has_imaginary_modes": true, "most_imaginary_frequency_cm-1": -116, "most_imaginary_at": "Γ", "highest_frequency_cm-1": 412, "optical_frequencies_at_gamma_cm-1": [-116, 98, 98, 107, 107, 148, 208, 208, 227, 239, 239, 258, 274, 300, 300, 317, 317, 330, 361, 361, 377, 377, 377, 380], "frequencies_at_zone_boundary_cm-1": {"A": [-89, -89, -56, 33, 103, 131, 131, 136, 136, 162, 232, 232, 246, 260, 260, 284, 284, 294, 308, 314, 314, 353, 353, 366, 366, 377, 412], "L": [-60, 84, 84, 114, 123, 126, 140, 144, 146, 190, 210, 216, 225, 239, 267, 269, 283, 304, 314, 331, 333, 345, 349, 356, 360, 369, 395], "M": [-6, 43, 51, 54, 124, 134, 136, 147, 150, 187, 201, 217, 261, 264, 270, 271, 281, 291, 292, 327, 337, 340, 346, 365, 366, 371, 387]}, "dispersion_cm-1": {"(ζ, 0, 0)": {"ζ = 0": [-116, 0, 0, 0, 98, 98, 107, 107, 148, 208, 208, 227, 239, 239, 258, 274, 300, 300, 317, 317, 330, 361, 361, 377, 377, 377, 380], "ζ = 1/4*": [-87, -44, 61, 79, 104, 115, 121, 130, 146, 200, 214, 226, 230, 242, 265, 275, 292, 301, 312, 322, 326, 351, 357, 368, 372, 374, 384], "ζ = 1/2": [-6, 43, 51, 54, 124, 134, 136, 147, 150, 187, 201, 217, 261, 264, 270, 271, 281, 291, 292, 327, 337, 340, 346, 365, 366, 371, 387]}, "(ζ, ζ, 0)": {"ζ = 0": [-116, 0, 0, 0, 98, 98, 107, 107, 148, 208, 208, 227, 239, 239, 258, 274, 300, 300, 317, 317, 330, 361, 361, 377, 377, 377, 380], "ζ = 1/3*": [-29, -29, 41, 113, 113, 141, 141, 147, 151, 170, 235, 237, 237, 257, 257, 276, 287, 287, 308, 308, 331, 348, 354, 354, 366, 366, 387], "ζ = 1/2": [-6, 43, 51, 54, 124, 134, 136, 147, 150, 187, 201, 217, 261, 264, 270, 271, 281, 291, 292, 327, 337, 340, 346, 365, 366, 371, 387]}, "(0, 0, ζ)": {"ζ = 0": [-116, 0, 0, 0, 98, 98, 107, 107, 148, 208, 208, 227, 239, 239, 258, 274, 300, 300, 317, 317, 330, 361, 361, 377, 377, 377, 380], "ζ = 1/4*": [-110, -52, -42, 62, 82, 100, 113, 140, 143, 176, 229, 231, 244, 244, 264, 270, 296, 302, 310, 324, 327, 331, 367, 372, 373, 374, 401], "ζ = 1/2": [-89, -89, -56, 33, 103, 131, 131, 136, 136, 162, 232, 232, 246, 260, 260, 284, 284, 294, 308, 314, 314, 353, 353, 366, 366, 377, 412]}}, "density_of_states": {"bin_width_cm-1": 25, "percent_of_modes": [0, 2, 4, 4, 6, 12, 1, 3, 6, 8, 6, 8, 8, 9, 12, 5, 0], "percent_imaginary": 4.9}, "mean_frequency_cm-1": null, "zero_point_energy_meV_per_atom": null, "vibrational_entropy_J_per_K_mol_atoms": null, "isochoric_heat_capacity_J_per_K_mol_atoms": null}, "ground_state": {"method": "r²SCAN", "program": "our DFT code", "energy_above_hull_meV_per_atom": 162, "magnetic_order": "none"}, "notes_on_the_results": {"notes": ["For the interpolation, each force constant is shared among its pair's periodic images, with weights that fall as the seventh power of their distance, and the shares are then adjusted to meet Born and Huang's conditions of rotational invariance and zero stress. That leaves the modes at the superlattice's own wavevectors as they were calculated.", "The imaginary modes weren't calculated again with more k-points, although too few can make one where the bands are steep.", "There are imaginary modes at 4 of the 4 wavevectors that were calculated. The lowest calculated mode is 116i cm⁻¹ at Γ. It has 79% of its kinetic energy on W and 21% on Al, and moves the atoms mostly perpendicular to c. So the crystal, as calculated, would distort at 0 K, unless zero-point motion prevents it. Heat can make such a structure stable, which harmonic phonons can't show.", "The sums over the modes don't count as values, since they need every mode to be real. With every imaginary mode, which is 4.9% of all, taken as a real one of the same size, the sums over the zone give a mean frequency of 233 cm⁻¹, a zero-point energy of 43.4 meV per atom, and at 298 K an entropy of 27.4 and a heat capacity of 22.1 J/(K·mol of atoms). The lowest gap in the spectrum runs from 155 to 162 cm⁻¹.", "The dispersion's lines are in the reciprocal axes of the conventional cell, and run from Γ up to the wave that doubles the primitive cell. A point with * is interpolated, which is least sure for the lowest branches, and can make a real mode imaginary, or an imaginary one real. On a superlattice under 10 Å across, a low mode with * can be off by half or more, as one was in our test of HfVGe.", "The remaining notes are on the crystal's structure and ground state.", "Another structure of this formula, one from Alexandria in space group Cmcm, lies 109 meV per atom below the crystal."]}, "run_times": {"this_property": ["Our DFT code, r²SCAN single point (9 atoms, 800 k-points): 16 s on 4 vCPUs (AMD EPYC).", "Our DFT code, r²SCAN single point, 26 runs: from 16 s (9 atoms, 800 k-points) to 46 s (18 atoms, 400 k-points) on 16 vCPUs (AMD EPYC), summing to 15 min.", "phonopy, phonon spectrum and thermal properties from given force constants (9 atoms): 2 s on 4 vCPUs (AMD EPYC).", "phonopy, phonon spectrum and thermal properties from given force constants (9 atoms): 2 s on 1 vCPU (Intel Xeon).", "phonopy, phonon density of states from given force constants (9 atoms): 1 s on 1 vCPU (Intel Xeon).", "phonopy, phonon dispersion from given force constants (9 atoms): 1 s on 1 vCPU (Intel Xeon).", "Together these used 3.9 vCPU-hours."]}}